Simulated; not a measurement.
{"formula": "ZnFeO(AsO4)", "space_group": "P2_12_12_1", "property": "band gap", "method": {"name": "HSE06, without phonons or spin–orbit coupling", "program": "dft", "known_error": "In our tests on 44 magnetic insulators of 3d metals, HSE06 missed the measured gap, mostly an edge of absorption, by 0.7 eV on average, and was usually too wide."}, "notes": ["Excitations within a partly filled d shell can absorb light far below this gap.", "Coordinates of k are in the reciprocal axes of the conventional cell.", "The remaining notes are on the crystal's structure and ground state.", "r²SCAN+U can choose the wrong magnetic order, or give one to a crystal that really has none."], "caution": "The crystal's structure or ground state is in some doubt; see the notes after the results.", "structure": {"cell": {"a": 6.099, "b": 8.106, "c": 8.248}, "sites": [["Zn", "4a", 0.1005, 0.155, 0.182], ["Fe", "4a", 0.2396, 0.7512, 0.0074], ["As", "4a", 0.0116, 0.0845, 0.8176], ["O", "4a", 0.0055, 0.1481, 0.3992], ["O", "4a", 0.0151, 0.3942, 0.597], ["O", "4a", 0.0617, 0.2209, 0.9653], ["O", "4a", 0.222, 0.6367, 0.7793], ["O", "4a", 0.2265, 0.0694, 0.6863]], "relaxed_in": "r²SCAN+U (U = 2.5 eV on Fe)", "starting_structure": "a calculated one from the Materials Project"}, "values": {"band_gap_eV": 3.58, "gap_type": "indirect, but nearly direct", "valence_top_at": "zone-boundary point k = (0.5, 0, 0)", "conduction_bottom_at": "zone-boundary point k = (0.5, 0, 0.5)", "least_direct_gap_eV": 3.59, "least_direct_gap_at": "zone-boundary point k = (0.5, 0, 0)", "sizes_of_the_largest_moments_within_atomic_spheres_μB": {"Fe": 3.93}}, "ground_state": {"method": "r²SCAN+U", "program": "dft", "energy_above_hull_meV_per_atom": 55, "band_gap_eV": 2.52, "magnetic_order": "antiferromagnetic"}, "notes_on_the_results": {"notes": ["The remaining notes are on the crystal's structure and ground state.", "The crystal's relaxation began in space group P2_1 with 32 atoms in the primitive cell, and ended within 0.03 Å of the higher symmetry of space group P2_12_12_1.", "Started from a learned potential's guess instead, DFT relaxes the crystal into another form, with space group Pmc2_1 and 12.88 Å³ per atom, which is 22 meV per atom lower, and which the energy above the hull doesn't count."]}, "run_times": {"this_property": ["HSE06 single point (32 atoms, 16 k-points, spin-polarised): 82 s on 16 vCPUs (AMD EPYC)."]}}